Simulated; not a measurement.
{"formula": "Hf4CN", "space_group": "I4_1md", "property": "orbital make-up of the electronic states", "method": {"name": "r²SCAN, with Löwdin's projections of the states", "program": "our DFT code", "known_error": "In our tests on 61 crystals, our DFT code and VASP agreed within 0.05 eV on a centre and 1 point on a share nine times in ten, but another choice of orbitals often changes a share by 10 to 60% of itself, and typically moves a centre by 0.1 eV, or by 0.3 for an early metal's d and 0.7 for a metal's p."}, "notes": ["Our DFT code projects the states on free atoms' orbitals, made orthogonal by Löwdin's method, and our own script averages over energy, so counts and shares are approximate.", "A shell's centre is the mean energy of the middle 80% of its filled states, over all its element's atoms, and its marks are the means around their 10% and 90% points. Its count includes its share of the bonds, so a formally empty shell has one too.", "What a shell has below the lowest energy that is counted, as in the 2s bands of N, O and F, is left out, so its count can be short.", "Energies are from the Fermi level, and states are counted down to −12 eV. A shell may have gaps between its marks, so its centre is a mean and needn't be a level. Weight in a distant band can pull a mark far out, and the centre too.", "Densities of states are of both spins, and are converged to about 5%, except beside narrow peaks and in dips. Those at the Fermi level are averaged over about 0.1 eV, so beside a steep edge they take in its tail.", "The rest of the states lies in shells that aren't named, such as most elements' outer s, or in no orbital, as between the atoms. Most metals' empty p shells aren't projected on, so their neighbours' counts and shares take in part of that weight.", "These states are calculated without spin–orbit coupling, which would split Hf 5d."], "structure": {"cell": {"a": 7.588, "c": 6.593}, "sites": [["Hf", "8b", 0, 0.2026, 0], ["Hf", "8b", 0, 0.2044, 0.4935], ["C", "4a", 0, 0, 0.7428], ["N", "4a", 0, 0, 0.251]], "relaxed_in": "r²SCAN", "starting_structure": "a calculated one from the Alexandria database"}, "values": {"filled_shells": {"Hf 5d": {"electrons_per_atom": 2.8, "centre_eV": -2.26, "lower_mark_eV": -6.2, "upper_mark_eV": -0.4}, "C 2p": {"electrons_per_atom": 3.3, "centre_eV": -3.51, "lower_mark_eV": -5.2, "upper_mark_eV": -1.9}, "N 2p": {"electrons_per_atom": 4.1, "centre_eV": -5.14, "lower_mark_eV": -6.3, "upper_mark_eV": -3.3}}, "states_at_the_fermi_level_per_eV_per_atom": 0.42, "mean_states_per_eV_per_atom_in_ranges_from_the_fermi_level": {"−1.5 to 0 eV": 0.68, "−0.3 to 0 eV": 0.48, "0 to 0.3 eV": 0.41, "0 to 1.5 eV": 0.38}, "shares_at_the_fermi_level_percent": {"Hf 5d": 87, "C 2p": 4, "N 2p": 2, "the rest": 6}, "states_at_the_fermi_level_per_eV_per_atom_of_its_element": {"Hf 5d": 0.56, "C 2p": 0.099, "N 2p": 0.063}}, "ground_state": {"method": "r²SCAN", "program": "our DFT code", "energy_above_hull_meV_per_atom": 38, "magnetic_order": "none"}, "notes_on_the_results": {"notes": ["Within 1.5 eV of the Fermi level the density of states, per eV and atom and averaged over about 0.1 eV, is highest (1.07) at −1.05 eV. It stays above half of that from −1.78 to −0.53 eV, which reaches beyond those 1.5 eV. Within 1.5 eV of the Fermi level it is lowest (0.24) at +0.40 eV."]}, "run_times": {"this_property": ["Our DFT code, r²SCAN single point with density of states (12 atoms, 7×7×7 k-mesh, 13×13×13 k-mesh for the density of states): 66 s on 16 vCPUs (AMD EPYC)."]}}